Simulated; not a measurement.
{"property": "XPS core-level shifts at a defect", "host": "wurtzite AlN", "formula": "AlN", "space_group": "P6_3mc", "defect": "Sc on a site of Al next to Y on a site of Al", "symbol": "Sc_Al–Y_Al(0)", "charge": 0, "series": ["Core-level shifts of Sc in wurtzite AlN", "Core-level shifts of Y in wurtzite AlN", "Core-level shifts of the host's atoms around a guest on a site of Al next to Y on a site of Al in wurtzite AlN"], "method": "Every value is calculated by DFT, and not measured, in the plane-wave PAW program VASP 6.6.1. The cell has 160 sites, on a lattice from r²SCAN in our DFT code, with one mean-value k-point, a cutoff of 410 eV and the PAW files Al_GW, N, Sc_sv and Y_sv. The start is the lowest state of this charge in an earlier search of many sites, shapes and spins, in r²SCAN and HSE06. Its relaxation is in the meta-GGA r²SCAN, as a closed shell. That state's bonds, charges and core levels are used to choose at most three atoms, within 5.5 Å of the defect. On that structure, r²SCAN, the screened hybrid HSE06 and the GGA PBEsol give each one's binding energy as the difference of two total energies (ΔSCF), without and with a whole core hole. Its electron leaves the cell, the valence electrons relax, and the atoms and the other core electrons are held. The hole has no spin, and there is no spin–orbit coupling. Such an energy holds a constant of the PAW file, so only its shift is given, from a reference in the same supercell. Our own code aligns each cell with the perfect one by its far atoms' core levels, and takes out the potential of a charged defect's images, as Kumagai and Oba's point charges (Phys. Rev. B 89, 195205) in the crystal's calculated static permittivity. Bader charges are from critic2, with the smooth valence density summed in the whole density's basins, so they can differ from all-electron ones. The warm-ups start from neutral atoms' density, which in a charged cell draws a harmless warning from VASP's mixer (BRMIX).", "definitions": "A positive shift is to a higher binding energy. It's that between two peaks of one sample, with one Fermi level, in the limit of few defects. A defect that moves the Fermi level also moves all the peaks together, which isn't counted. A charged defect's own potential is counted, with no screening by free carriers or by a nearby defect of the other sign. The initial-state part is from the Kohn–Sham core level in the ground state, and the screening part is the rest, which is negative where the electrons screen the hole better than at the reference. The final state is the one that an SCF with a closed shell reached, and there are no satellites, widths or intensities. Few atoms lie beside a dilute defect, so a shift doesn't show that its peak could be seen. A small v is a vacancy.", "lab_check": "This method missed its lab check, whose mark was a mean miss of 25%. On 36 shifts of a host's atom with one or two known bonds changed, r²SCAN's mean miss was 0.63 eV, or 56% of the measured shifts' mean size (59% in HSE06 and 52% in PBEsol). Of the 34 that were measured at 0.3 eV or more, it gave 33 the right sign and 1 almost no shift, but it gave the smaller shift of Si–H in silicon the wrong sign. All are lines of O, C, Si, Ge or As, so no metal's line was checked, and none was measured at a lone defect in a bulk crystal. They are of the same bond at a surface, at an interface or in a film, where its strain, screening and charge differ. Our shift was too large in 13 of the 14 where our defect was charged (mostly O–H), and too small in 15 of the 22 where it was neutral. On 6 shifts between two forms of a guest, mostly in heavily doped or implanted samples, r²SCAN's mean miss was 2.55 eV (89%), with every sign right. Most of that miss is from two shifts in SiO₂ between forms of opposite charge, which it made about 2.5 times too large.", "known_error": "In our tests in r²SCAN, a cell about twice as large moved 35 shifts at 16 charged defects by a mean 0.02 eV (1.5% of their mean size) and at most 0.08, and 12 shifts at 6 neutral ones by a mean 0.04 eV (6%) and at most 0.15, at a deep defect in silicon. A cutoff of 600 eV with harder PAW files for the light elements moved 20 shifts by a mean 0.01 eV (0.7%). Like atoms' core levels in the perfect cells differ by up to 0.04 eV, and mostly by under 0.01, so a shift of under 0.1 eV means little. Searching 61 defects again, with three times the random moves, found a lower state at 7 of their 183 stable charges (4%).", "lines": [{"line": "Sc 2p", "atom": "Sc1", "which": "the defect's own Sc", "neighbours_in_r²SCAN": "5 N at 2.03 to 2.82 Å", "Bader_charge_in_r²SCAN_e": 1.83, "against": "the line of Sc_Al(0) in the same crystal", "shift_eV": {"r²SCAN": -0.16, "HSE06": -0.15, "PBEsol": -0.16}, "agreement_between_methods": "The three methods agree on the sign. They span 0.01 eV, or 6% of their mean size.", "parts_in_r²SCAN_eV": {"initial_state": -0.13, "screening": -0.03}, "alignment_and_images_included_in_r²SCAN_eV": 0.02, "reference_sites_in_r²SCAN": [{"neighbours": "4 N at 2.04 to 2.08 Å", "Bader_charge_e": 1.85}]}, {"line": "Y 3d", "atom": "Y2", "which": "the defect's own Y", "neighbours_in_r²SCAN": "5 N at 2.16 to 2.99 Å", "Bader_charge_in_r²SCAN_e": 1.94, "against": "the line of Y_Al(0) in the same crystal", "shift_eV": {"r²SCAN": -0.03, "HSE06": -0.03, "PBEsol": -0.03}, "agreement_between_methods": "The three methods agree that it's within 0.1 eV of zero. They span 0.00 eV.", "parts_in_r²SCAN_eV": {"initial_state": -0.01, "screening": -0.02}, "alignment_and_images_included_in_r²SCAN_eV": 0.0, "reference_sites_in_r²SCAN": [{"neighbours": "5 N at 2.16 to 2.92 Å", "Bader_charge_e": 1.95}]}, {"line": "N 1s", "atom": "N5", "which": "the N whose bonds the defect changes most, or one of several such, which is on or near a site of its own, 2.0 Å from the nearest part of the defect", "neighbours_in_r²SCAN": "2 Al at 1.84 Å, 1 Sc at 2.04 Å and 1 Y at 2.16 Å", "Bader_charge_in_r²SCAN_e": -2.12, "against": "the line of N in the perfect crystal", "shift_eV": {"r²SCAN": -0.75, "HSE06": -0.74, "PBEsol": -0.68}, "agreement_between_methods": "The three methods agree on the sign. They span 0.07 eV, or 10% of their mean size.", "parts_in_r²SCAN_eV": {"initial_state": -0.46, "screening": -0.29}, "alignment_and_images_included_in_r²SCAN_eV": 0.04, "reference_sites_in_r²SCAN": [{"neighbours": "4 Al at 1.89 to 1.90 Å", "Bader_charge_e": -2.4}]}], "structure_in_r²SCAN": {"shape": "One Sc lies on a 4-fold site of Al, with 5 N at 2.03 to 2.82 Å. One Y lies on a 4-fold site of Al, with 5 N at 2.16 to 2.99 Å. Those two atoms are 3.21 Å apart.", "largest_force_eV_per_Å": 0.03, "nearest_and_most_shifted_atoms": {"columns": "atom, x, y and z (Å from the defect's middle), Bader charge (e), and initial-state shift (eV; Al 2p, N 1s, Sc 2p and Y 3d) from its own site in the perfect crystal, or for one of the defect's own atoms from its reference", "rows": ["Sc1 0.816 0.477 -1.296 +1.83 -0.13", "Y2 -0.816 -0.477 1.296 +1.94 -0.01", "N3 2.490 -0.562 -1.798 -2.25 -0.33", "N4 0.765 2.450 -1.797 -2.25 -0.33", "N5 0.982 0.572 0.738 -2.12 -0.46", "N6 -0.943 -0.547 -1.686 -2.27 +0.09", "N7 -2.588 0.583 0.668 -2.27 -0.49", "N8 -0.795 -2.545 0.664 -2.28 -0.50", "N9 -0.795 -0.458 3.491 -2.29 -0.28", "N10 0.757 0.442 -4.117 -2.40 +0.48", "Al11 0.762 2.305 -3.660 +2.40 +0.01", "Al12 2.367 -0.493 -3.661 +2.40 -0.01", "Al13 -0.839 -0.483 -3.604 +2.39 +0.24", "Al14 3.920 0.425 -1.132 +2.40 -0.11", "Al15 2.336 3.192 -1.127 +2.40 -0.10", "Al16 -2.449 0.471 -1.184 +2.40 -0.17", "Al17 0.758 0.443 -6.067 +2.40 +0.29"]}, "references": {"Sc_Al(0)": "One Sc lies on a 4-fold site of Al, with 4 N at 2.04 to 2.08 Å.", "Y_Al(0)": "One Y lies on a 4-fold site of Al, with 5 N at 2.16 to 2.92 Å."}, "primitive_cell_Å": ["3.1071 0.0000 0.0000", "-1.5536 2.6908 0.0000", "0.0000 0.0000 4.9789"], "supercell_matrix": [[-4, 0, 0], [1, -2, 2], [2, 5, 0]], "nearest_image_Å": 12.4}, "run_times": ["r²SCAN relaxation in VASP, with core levels and a triplet's single point, 3 runs (160 atoms): 415 to 866 s each on 16 vCPUs (AMD EPYC).", "r²SCAN relaxation of the perfect cell in VASP, with core levels (160 atoms): 205 s on 16 vCPUs (AMD EPYC).", "r²SCAN single point in VASP, and its Bader charges in critic2, 4 runs (160 atoms): 231 to 323 s each on 16 vCPUs (AMD EPYC, Intel Xeon).", "r²SCAN single points without a core hole and with each, in VASP, from a semilocal warm-up, 4 runs (160 atoms): 313 to 1,080 s each on 16 vCPUs (AMD EPYC).", "HSE06 single point without a core hole, in VASP, from a semilocal warm-up, 4 runs (160 atoms): 520 to 629 s each on 16 vCPUs (AMD EPYC, Intel Xeon).", "HSE06 single point with a core hole, in VASP, from a semilocal warm-up, 6 runs (160 atoms): 395 to 920 s each on 16 vCPUs (AMD EPYC, Intel Xeon).", "PBEsol single points without a core hole and with each, in VASP, from a semilocal warm-up, 4 runs (160 atoms): 100 to 664 s each on 16 vCPUs (AMD EPYC, Intel Xeon).", "PBEsol single point without a core hole, in VASP, from a semilocal warm-up (160 atoms): 59 s on 16 vCPUs (Intel Xeon)."]}